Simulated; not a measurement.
{"step": "SiCl* → Cl* + Si*", "face": "Mo(321)", "about": "Part of a network of reactions for the thermal atomic layer deposition of Mo on itself. The slab was cut from the crystal at rev-vdW-DF2's lattice (a = 3.149 Å), and is 8.2 Å thick, with its lowest 45% of atoms held. It has narrow (110) terraces, between close-packed steps. In rev-vdW-DF2's tests of this slab with Cl, CO and an adatom, a finer k-mesh than the energies' moved an energy of adsorption by up to 0.02 eV (0.9%), a wider cell (where the site was the same) by 0.010 eV (0.5%), and more held layers by 0.007 eV (0.4%), where the percentages are of those energies' mean size.", "method": "Plane-wave PAW DFT in our DFT code. rev-vdW-DF2 made the structures and vibrations, from starts that learned potentials proposed, and r²SCAN+rVV10, optB88-vdW and RPBE are single points on those structures. optB88-vdW is close kin to rev-vdW-DF2, so their agreement shows little, and RPBE has no dispersion, so it binds large fragments too weakly. A star marks what is adsorbed. Each fragment is alone in its cell on a clean face, where a film that grows is crowded and rough. Energies are electronic, with no zero-point energy unless they say so. The slab is Mo66, with its lowest 30 atoms held, in a cell of 1.11 nm² by 25 Å, with a dipole correction. Its k-mesh is 2×2 shifted for structures and 3×3 for energies, which are extrapolated from a Gaussian smearing of 0.2 eV. Each energy had a search for lower electronic states. rev-vdW-DF2's also tested for a magnet, and the other methods have spin only where it found one. Wavenumbers are with the slab held still, so by the reduced mass the stretch of a bond to one of its atoms is too low, by up to about half where that atom is much the lighter. Reactants and products are each at their lowest found, and apart, from runs that aren't among those timed here. Atoms count as bonded within 1.22 times the sum of their covalent radii plus 0.1 Å, and hollows of different stacking aren't told apart.", "search": "The learned potential PET-MAD began 18 scans and 40 guesses with the bonds half made, and refined the lowest, which it also tried at 24 other places. Another learned potential climbed from 32 copies of the lowest tops. DFT tried 4 of the lowest paths, and a lower one may exist. Moves between sites and conformers are taken to be faster than the step. One calculator jumped between all these structures, which is the likely cause of any warning on its trajectory's energy.", "known_errors": ["Against 15 barriers of small molecules on Ru, Rh, Ir and NiAl, derived from measurements (three are those of functionals that match molecular beams, one of them RPBE), the mean absolute error was 0.41 eV (46% of the mean size) in rev-vdW-DF2, 0.50 (55%) in r²SCAN+rVV10, 0.35 (39%) in optB88-vdW and 0.16 (18%) in RPBE. On average rev-vdW-DF2 put the 7 from the gas 0.56 eV (77%) too low, the 5 splittings on the surface 0.29 eV (31%) too low and the 3 recombinations 0.28 eV (22%) too high. In rev-vdW-DF2, 29 differences between them of over 0.2 eV (0.87 on average) were 58% off, and 86% had the right sign. So rev-vdW-DF2 missed our pass mark (0.2 eV and 25%, with differences under 50% off and 85% right in sign). RPBE met it. Trends between faces are barely tested. No measured case had a halogen, a precursor or a large ligand, or was on Mo or a silicide.", "A random 162 steps were searched again on PET-MAD alone, about three times as hard and from another seed. In rev-vdW-DF2 its top was over 0.1 eV lower (about 14% of a typical barrier) in 24, and that much higher in 11. Only 10 of the lower ones were converged saddles that lead to the products, and those were at most 0.5 eV lower.", "As a test of the program alone, VASP made r²SCAN+rVV10 single points on the same structures for 1099 steps of smaller fragments without spin. Its barriers differed from our DFT code's by a mean 0.004 eV (0.6% of their mean size), and by at most 0.03."], "outcome": "The top is a saddle that was converged on DFT's forces, with a negative curvature along its mode. DFT relaxations from its two sides gave the structures before and after it. Those could stop at 0.05 eV/Å, so either may be a shelf and no true minimum. The saddle's mode hardly changes the reacting Si–Cl distance, so it's mainly another motion, such as a turn, a slide or an approach to the slab.", "top_above_the_reactants_eV": {"rev-vdW-DF2": 0.01, "r²SCAN+rVV10": -0.01, "optB88-vdW": 0.02, "RPBE": 0.03, "range": "0.04 eV, of values near zero (0.03 eV without RPBE)"}, "reaction_energy_eV": {"rev-vdW-DF2": -1.4, "r²SCAN+rVV10": -1.53, "optB88-vdW": -1.4, "RPBE": -1.26, "range": "0.27 eV, 19% of their mean size (0.13 eV without RPBE)", "signs": "agree"}, "rates": {"about": "By transition-state theory, at kT/h over the highest in free energy of the top and the two sides, with no tunnelling, diffusion or count of equivalent paths. Where two fragments meet, a constant is per site, and is to be multiplied by both coverages. The adsorbate's atoms vibrate harmonically on a rigid slab, with imaginary modes and those under 50 cm⁻¹ raised to that, which understates the entropy of what is loosely bound.", "°C": [200, 300, 400], "forward": {"rev-vdW-DF2_zero_point_change_to_the_top_eV": 0.0, "rev-vdW-DF2_prefactor_over_the_top_at_300_°C_per_s": "1.3e+12", "log10_rate_constant_per_s": {"rev-vdW-DF2": [12.0, 12.0, 12.0], "r²SCAN+rVV10": [12.2, 12.2, 12.2], "optB88-vdW": [11.9, 12.0, 12.0], "RPBE": [11.8, 11.8, 11.9], "range": [0.4, 0.4, 0.3], "range_without_RPBE": [0.3, 0.2, 0.2]}}, "backward": {"rev-vdW-DF2_zero_point_change_to_the_top_eV": 0.0, "rev-vdW-DF2_prefactor_over_the_top_at_300_°C_per_s": "4.7e+12", "log10_rate_constant_per_s": {"rev-vdW-DF2": [-2.3, 0.3, 2.1], "r²SCAN+rVV10": [-3.5, -0.7, 1.3], "optB88-vdW": [-2.4, 0.2, 2.1], "RPBE": [-1.1, 1.3, 3.0], "range": [2.4, 2.0, 1.7], "range_without_RPBE": [1.2, 1.0, 0.8]}}}, "in_rev-vdW-DF2": {"apart": {"SiCl*": "Si to 6 Mo", "Cl*": "Cl to 2 Mo", "Si*": "Si to 6 Mo"}, "along_the_path": {"before": {"eV_against_the_top_on_the_structures_mesh": -0.02, "parting_Si1–Cl2_Å": 2.12, "bonded": "Si to 6 Mo"}, "top": {"eV_against_the_top_on_the_structures_mesh": 0.0, "parting_Si1–Cl2_Å": 2.13, "bonded": "Si to 6 Mo"}, "after": {"eV_against_the_top_on_the_structures_mesh": -1.15, "parting_Si1–Cl2_Å": 3.94, "bonded": "Si to 6 Mo; Cl to 3 Mo"}}, "at_the_top": {"bonds_to_the_slab_Å": {"Si1–Mo(s)": [2.49, 2.49, 2.71, 2.73, 2.99, 3.2]}, "own_bonds_Å": {"Si1–Cl2": 2.13}, "bader_charge_e": -0.49, "bader_charges_e": {"Si1": 0.24, "Cl2": -0.73}, "work_function_eV": {"clean": 4.45, "with_it": 4.7}, "d_band_centre_of_the_bonded_atoms_when_clean_eV": -0.2, "largest_move_of_a_slab_atom_Å": 0.11, "wavenumbers_cm-1": "37i 43 163 184 244 491", "structure_Å": "Si1 0.00 0.00 0.65; Cl2 -0.42 -0.32 2.71; Mo(s) 0.93 -1.58 -1.37; Mo(s) -1.13 0.31 -1.55; Mo(s) -0.14 2.68 -0.67; Mo(s) 1.90 0.85 -0.71; Mo(s) -1.10 -2.40 0.03; Mo(s) -3.09 -0.48 0.00"}}, "run_times": ["a search for a fragment's poses with the learned potential PET-MAD (68 atoms): 137 s on 16 vCPUs (AMD EPYC).", "a search for a step's saddles with the learned potential PET-MAD (68 atoms): 1,373 s on 16 vCPUs (Intel Xeon).", "rev-vdW-DF2 search for a saddle and its ends in our DFT code, with the learned potential PET-MAD choosing the steps, 2 runs (68 atoms): 983 to 1,222 s each on 16 vCPUs (AMD EPYC, Intel Xeon).", "rev-vdW-DF2 relaxation of a slab in our DFT code (66 atoms): 29 s on 16 vCPUs (AMD EPYC).", "rev-vdW-DF2 single point on a slab in our DFT code, with a search for lower electronic states, 3 runs (66 to 68 atoms): 16 to 424 s each on 16 vCPUs (AMD EPYC, Intel Xeon).", "r²SCAN+rVV10 single point on a slab in our DFT code, with a search for lower electronic states, 2 runs (66 to 68 atoms): 117 to 278 s each on 16 vCPUs (AMD EPYC, Intel Xeon).", "optB88-vdW single point on a slab in our DFT code, with a search for lower electronic states, 2 runs (66 to 68 atoms): 36 to 108 s each on 16 vCPUs (AMD EPYC).", "RPBE single point on a slab in our DFT code, with a search for lower electronic states, 2 runs (66 to 68 atoms): 34 to 136 s each on 16 vCPUs (AMD EPYC, Intel Xeon).", "searches for saddles and their ends with a learned potential, and not DFT (68 atoms): 22 s on one shared H100.", "rev-vdW-DF2 force constants of an adsorbate by finite differences in our DFT code (68 atoms): 179 s on 16 vCPUs (AMD EPYC)."]}